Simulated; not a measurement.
{"step": "CCCCC* → CCCC* + C*", "face": "Al₃Ti(110)", "about": "Part of a survey of atoms and small clusters of C, B, Si and P, some with N or O, which a precursor or co-reactant might leave in the thermal atomic layer deposition of Al3Ti on itself. The slab was cut from the crystal at rev-vdW-DF2's lattice (a = 3.833, c = 8.610 Å), and is 8.1 Å thick, with its lowest 57% of atoms held and Al outermost. In rev-vdW-DF2 it had the lowest surface energy of 23 endings of 9 low-index faces that aren't polar, each in its smallest cell, at chemical potentials midway between those of the film's equilibria with its two neighbouring solids. In rev-vdW-DF2's tests of this slab with Cl, CO and an adatom, a finer k-mesh than the energies' moved an energy of adsorption by up to 0.03 eV (1.9%), a wider cell (where the site was the same) by 0.007 eV (0.5%), and more held layers by 0.07 eV (4.5%), where the percentages are of those energies' mean size.", "method": "Plane-wave PAW DFT in our DFT code. rev-vdW-DF2 made the structures and vibrations, from starts that learned potentials proposed, and r²SCAN+rVV10, optB88-vdW and RPBE are single points on those structures. optB88-vdW is close kin to rev-vdW-DF2, so their agreement shows little, and RPBE has no dispersion, so it binds large fragments too weakly. A star marks what is adsorbed. Each fragment is alone in its cell on a clean face, where a film that grows is crowded and rough. Energies are electronic, with no zero-point energy unless they say so. The slab is Al66Ti18, with its lowest 48 atoms held, in a cell of 1.40 nm² by 22.5 Å, with a dipole correction. Its k-mesh is 2×2 shifted for structures and 3×3 shifted for energies, which are extrapolated from a Gaussian smearing of 0.2 eV. Each energy had a search for lower electronic states. rev-vdW-DF2's also tested for a magnet, and the other methods have spin only where it found one. Wavenumbers are with the slab held still, so by the reduced mass the stretch of a bond to one of its atoms is too low, by up to about half where that atom is much the lighter. Reactants and products are each at their lowest found, and apart, from runs that aren't among those timed here. Atoms count as bonded within 1.22 times the sum of their covalent radii plus 0.1 Å, and hollows of different stacking aren't told apart.", "search": "The learned potential PET-MAD began 18 scans and 40 guesses with the bonds half made, and refined the lowest, which it also tried at 24 other places. Another learned potential climbed from 32 copies of the lowest tops. DFT tried 1 of the lowest paths, and a lower one may exist. Moves between sites and conformers are taken to be faster than the step. One calculator jumped between all these structures, which is the likely cause of any warning on its trajectory's energy.", "known_errors": ["Against 15 barriers of small molecules on Ru, Rh, Ir and NiAl, derived from measurements (three are those of functionals that match molecular beams, one of them RPBE), the mean absolute error was 0.41 eV (46% of the mean size) in rev-vdW-DF2, 0.50 (55%) in r²SCAN+rVV10, 0.35 (39%) in optB88-vdW and 0.16 (18%) in RPBE. On average rev-vdW-DF2 put the 7 from the gas 0.56 eV (77%) too low, the 5 splittings on the surface 0.29 eV (31%) too low and the 3 recombinations 0.28 eV (22%) too high. In rev-vdW-DF2, 29 differences between them of over 0.2 eV (0.87 on average) were 58% off, and 86% had the right sign. So rev-vdW-DF2 missed our pass mark (0.2 eV and 25%, with differences under 50% off and 85% right in sign). RPBE met it. Trends between faces are barely tested. No measured case had a halogen, a precursor or a large ligand, or was on Mo or a silicide.", "No measured case had B, Si, P, a bare cluster or a C–C scission, and the error in an energy of formation grows with each atom.", "A random 162 steps were searched again on PET-MAD alone, about three times as hard and from another seed. In rev-vdW-DF2 its top was over 0.1 eV lower (about 14% of a typical barrier) in 24, and that much higher in 11. Only 10 of the lower ones were converged saddles that lead to the products, and those were at most 0.5 eV lower.", "As a test of the program alone, VASP made r²SCAN+rVV10 single points on the same structures for 1099 steps of smaller fragments without spin. Its barriers differed from our DFT code's by a mean 0.004 eV (0.6% of their mean size), and by at most 0.03."], "outcome": "The top is a saddle that was converged on DFT's forces, with a negative curvature along its mode. DFT relaxations from its two sides gave the structures before and after it. Those could stop at 0.05 eV/Å, so either may be a shelf and no true minimum.", "top_above_the_reactants_eV": {"rev-vdW-DF2": 1.09, "r²SCAN+rVV10": 1.19, "optB88-vdW": 1.02, "RPBE": 1.22, "range": "0.20 eV, 18% of their mean size (0.17 eV without RPBE)"}, "reaction_energy_eV": {"rev-vdW-DF2": 0.71, "r²SCAN+rVV10": 0.78, "optB88-vdW": 0.61, "RPBE": 0.87, "range": "0.26 eV, 35% of their mean size (0.17 eV without RPBE)", "signs": "agree"}, "rates": {"about": "By transition-state theory, at kT/h over the highest in free energy of the top and the two sides, with no tunnelling, diffusion or count of equivalent paths. Where two fragments meet, a constant is per site, and is to be multiplied by both coverages. The adsorbate's atoms vibrate harmonically on a rigid slab, with imaginary modes and those under 50 cm⁻¹ raised to that, which understates the entropy of what is loosely bound.", "°C": [200, 300, 400], "forward": {"rev-vdW-DF2_zero_point_change_to_the_top_eV": -0.06, "rev-vdW-DF2_prefactor_over_the_top_at_300_°C_per_s": "8.5e+12", "log10_rate_constant_per_s": {"rev-vdW-DF2": [2.0, 3.9, 5.3], "r²SCAN+rVV10": [0.9, 3.0, 4.6], "optB88-vdW": [2.7, 4.5, 5.8], "RPBE": [0.6, 2.8, 4.3], "range": [2.1, 1.7, 1.5], "range_without_RPBE": [1.8, 1.5, 1.2]}}, "backward": {"rev-vdW-DF2_zero_point_change_to_the_top_eV": -0.03, "rev-vdW-DF2_prefactor_over_the_top_at_300_°C_per_s": "8.3e+12", "log10_rate_constant_per_s": {"rev-vdW-DF2": [9.2, 9.9, 10.4], "r²SCAN+rVV10": [8.9, 9.6, 10.1], "optB88-vdW": [8.8, 9.6, 10.1], "RPBE": [9.5, 10.1, 10.5], "range": [0.7, 0.5, 0.4], "range_without_RPBE": [0.4, 0.3, 0.3]}}}, "in_rev-vdW-DF2": {"apart": {"CCCCC*": "C to 2 Al and 1 Ti; C to 1 Al and 1 Ti (×2); C to 2 Al; C to 3 Al and 1 Ti", "C*": "C to 3 Al and 1 Ti", "CCCC*": "C to 2 Al and 1 Ti (×2); C to 1 Al and 1 Ti (×2)"}, "along_the_path": {"before": {"eV_against_the_top_on_the_structures_mesh": -0.87, "parting_C4–C5_Å": 1.5, "bonded": "C to 2 Al and 1 Ti; C to 1 Al and 1 Ti (×2); C to 2 Al; C to 3 Al and 1 Ti"}, "top": {"eV_against_the_top_on_the_structures_mesh": 0.0, "parting_C4–C5_Å": 2.41, "bonded": "C to 2 Al and 1 Ti (×2); C to 1 Al and 1 Ti (×2); C to 3 Al and 1 Ti"}, "after": {"eV_against_the_top_on_the_structures_mesh": -0.05, "parting_C4–C5_Å": 2.79, "bonded": "C to 2 Al and 1 Ti (×2); C to 1 Al and 1 Ti (×2); C to 3 Al and 1 Ti"}}, "at_the_top": {"bonds_to_the_slab_Å": {"C1–Al(s)": [1.99, 2.01], "C1–Ti(s)": [2.12], "C2–Al(s)": [1.99], "C2–Ti(s)": [2.28], "C3–Al(s)": [1.98], "C3–Ti(s)": [2.31], "C4–Al(s)": [1.95, 2.13], "C4–Ti(s)": [2.28], "C5–Al(s)": [2.0, 2.01, 2.13], "C5–Ti(s)": [2.03]}, "own_bonds_Å": {"C1–C2": 1.42, "C2–C3": 1.45, "C3–C4": 1.4}, "bader_charge_e": -6.5, "bader_charges_e": {"C1": -1.59, "C2": -0.73, "C3": -0.73, "C4": -1.28, "C5": -2.17}, "work_function_eV": {"clean": 4.3, "with_it": 4.31}, "d_band_centre_of_the_bonded_atoms_when_clean_eV": 1.23, "largest_move_of_a_slab_atom_Å": 0.47, "wavenumbers_cm-1": "52i 301 335 383 402 421 445 471 498 532 564 733 1011 1157 1245", "structure_Å": "C1 0.00 0.00 0.23; C2 0.82 -1.04 0.75; C3 2.26 -0.96 0.74; C4 2.98 0.16 0.32; C5 5.32 -0.38 0.15; Ti(s) 1.44 -0.27 -1.30; Al(s) -1.39 -0.31 -1.19; Al(s) 0.09 1.98 0.08; Al(s) -0.02 -2.78 0.29; Al(s) 2.93 -2.76 0.23; Al(s) 4.10 -0.28 -1.43; Al(s) 2.87 2.10 0.16; Ti(s) 6.78 -0.28 -1.26; Al(s) 5.56 -2.38 0.14; Al(s) 5.55 1.73 0.15"}}, "run_times": ["a search for a fragment's poses with the learned potential PET-MAD (89 atoms): 408 s on 16 vCPUs (AMD EPYC).", "a search for a step's saddles with the learned potential PET-MAD (89 atoms): 854 s on 16 vCPUs (AMD EPYC).", "rev-vdW-DF2 search for a saddle and its ends in our DFT code, with the learned potential PET-MAD choosing the steps (89 atoms): 622 s on 16 vCPUs (Intel Xeon).", "rev-vdW-DF2 relaxation of a slab in our DFT code (84 atoms): 22 s on 16 vCPUs (AMD EPYC).", "rev-vdW-DF2 single point on a slab in our DFT code, with a search for lower electronic states, 3 runs (84 to 89 atoms): 23 to 285 s each on 16 vCPUs (AMD EPYC).", "r²SCAN+rVV10 single point on a slab in our DFT code, with a search for lower electronic states, 2 runs (84 to 89 atoms): 98 to 110 s each on 16 vCPUs (AMD EPYC).", "optB88-vdW single point on a slab in our DFT code, with a search for lower electronic states, 2 runs (84 to 89 atoms): 31 to 43 s each on 16 vCPUs (AMD EPYC).", "RPBE single point on a slab in our DFT code, with a search for lower electronic states, 2 runs (84 to 89 atoms): 27 to 31 s each on 16 vCPUs (AMD EPYC).", "searches for saddles and their ends with a learned potential, and not DFT (89 atoms): 15 s on one shared H100.", "rev-vdW-DF2 force constants of an adsorbate by finite differences in our DFT code (89 atoms): 271 s on 16 vCPUs (AMD EPYC)."]}